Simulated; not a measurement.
{"formula": "FeGaF6", "space_group": "R-3", "property": "Bader charges", "method": {"name": "r²SCAN+U (U = 2.5 eV on Fe), with Bader's analysis of the density", "program": "our DFT code", "known_error": "In our tests on over 100 crystals, our DFT code's and VASP's mean charges of an element differed by 0.01 e in the median, and by about 0.3 e at most, in perchlorates, where our DFT code's match a calculation with all the electrons."}, "notes": ["A Bader charge is not an oxidation state: in a salt it's usually smaller, and in an alloy it also counts how the atoms share the space.", "Our own script averages the atoms' charges, and gives any maximum of the density on a bond between two like atoms of a non-metal or metalloid to those atoms.", "The remaining notes are on the crystal's structure and ground state.", "In our tests on five chlorides and bromides, the gap in r²SCAN with a U was up to 1.5 eV too narrow. We have tested no fluoride, whose gap may be several eV too narrow.", "r²SCAN+U can choose the wrong magnetic order, or give one to a crystal that really has none."], "structure": {"cell": {"a": 5.016, "c": 13.287}, "sites": [["Fe", "3a", 0, 0, 0], ["Ga", "3b", 0, 0, 0.5], ["F", "18f", 0.005, 0.3865, 0.2489]], "relaxed_in": "r²SCAN+U (U = 2.5 eV on Fe)", "starting_structure": "a calculated one from the Alexandria database"}, "values": {"mean_charges_e": {"Fe": 2.2, "Ga": 2.24, "F": -0.74}, "mean_basin_volumes_Å3": {"Fe": 7.2, "Ga": 6.4, "F": 13.8}}, "ground_state": {"method": "r²SCAN+U", "program": "our DFT code", "energy_above_hull_meV_per_atom": 7, "magnetic_order": "antiferromagnetic"}, "run_times": {"this_property": ["Our DFT code, r²SCAN+U single point with Bader charges (16 atoms, 216 k-points, spin-polarised): 39 s on 16 vCPUs (AMD EPYC)."]}}